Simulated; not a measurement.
{"formula": "RbLiMnBr4", "space_group": "P2_1/m", "property": "orbital make-up of the electronic states", "method": {"name": "r²SCAN+U+rVV10 (U = 1.7 eV on Mn), with Löwdin's projections of the states", "program": "our DFT code", "known_error": "In our tests on eleven compounds of Cr to Ni, VASP's U, which acts on other orbitals than our DFT code's, gave the d states 1 to 9 points more of the valence edge, in one made the lowest empty state another band's, and moved the d states' centre up by up to 0.4 eV and the anion's p down by up to 0.6 in the five where those were compared, while another choice of orbitals often changes a share by 10 to 60% of itself."}, "notes": ["Our DFT code projects the states on free atoms' orbitals, made orthogonal by Löwdin's method, and our own script averages over energy, so counts and shares are approximate.", "A shell's centre is the mean energy of the middle 80% of its filled states, over all its element's atoms, and its marks are the means around their 10% and 90% points. Its count includes its share of the bonds, so a formally empty shell has one too.", "Energies are from the valence-band top, and states are counted down to −12 eV, or −17 for Rb 4p and Br 4p. A shell may have gaps between its marks, so its centre is a mean and needn't be a level. Weight in a distant band can pull a mark far out, and the centre too.", "The U lowers the filled states of the shell that it acts on and raises the empty ones, so these figures depend on its size.", "The shares of the highest filled and the lowest empty state are means over any states that are degenerate with them. Those within 0.3 eV can differ, since a flatter band nearby can outweigh that state.", "The rest of the states lies in shells that aren't named, such as most elements' outer s, or in no orbital, as between the atoms. At the lowest empty state it is so large that the named shells are a poor description. Most metals' empty p shells aren't projected on, so their neighbours' counts and shares take in part of that weight.", "These states are calculated without spin–orbit coupling, which would split Br 4p and Rb 4p.", "The remaining notes are on the crystal's structure and ground state.", "In our tests on five chlorides and bromides, the gap in r²SCAN with a U was up to 1.5 eV too narrow.", "r²SCAN+U+rVV10 can choose the wrong magnetic order, or give one to a crystal that really has none."], "values": {"filled_shells": {"Rb 4p": {"electrons_per_atom": 6.0, "centre_eV": -9.73, "lower_mark_eV": -9.8, "upper_mark_eV": -9.7}, "Mn 3d": {"electrons_per_atom": 5.2, "centre_eV": -3.1, "lower_mark_eV": -3.8, "upper_mark_eV": -0.9}, "Br 4p": {"electrons_per_atom": 5.7, "centre_eV": -1.69, "lower_mark_eV": -3.1, "upper_mark_eV": -0.6}}, "shares_within_0.3_eV_of_the_valence_band_top_percent": {"Br 4p": 83, "Mn 3d": 16, "the rest": 1}, "shares_within_0.3_eV_of_the_conduction_band_bottom_percent": {"Mn 3d": 83, "Br 4p": 4, "the rest": 13}, "shares_of_the_highest_filled_state_percent": {"Br 4p": 86, "Mn 3d": 13, "the rest": 1}, "shares_of_the_lowest_empty_state_percent": {"Mn 3d": 16, "Br 4p": 4, "the rest": 79}}, "structure": {"cell": {"a": 6.514, "b": 7.482, "c": 8.977, "beta": 103.58}, "sites": [["Rb", "2e", 0.2222, 0.25, 0.0717], ["Li", "2e", 0.3129, 0.25, 0.6639], ["Mn", "2e", 0.8102, 0.25, 0.6523], ["Br", "2e", 0.4837, 0.25, 0.4423], ["Br", "2e", 0.6433, 0.25, 0.8864], ["Br", "4f", 0.0763, 0.0004, 0.7199]], "relaxed_in": "r²SCAN+U+rVV10 (U = 1.7 eV on Mn)", "starting_structure": "a calculated one from the Alexandria database"}, "ground_state": {"method": "r²SCAN+U+rVV10", "program": "our DFT code", "energy_above_hull_meV_per_atom": 65, "magnetic_order": "antiferromagnetic"}, "notes_on_the_results": {"notes": ["The highest energy at which Rb 4p holds most of the states is −9.69 eV, and the next band begins 5.70 eV above that."]}, "run_times": {"this_property": ["Our DFT code, r²SCAN+U+rVV10 single point with density of states (14 atoms, 48 k-points, 504-point k-mesh for the density of states, spin-polarised): 4.6 min on 16 vCPUs (Intel Xeon)."]}}